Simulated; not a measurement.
{"formula": "Ni2Ir", "space_group": "P-3m1", "property": "Bader charges", "method": {"name": "r²SCAN, with Bader's analysis of the density", "program": "our DFT code", "known_error": "In our tests on over 100 crystals, our DFT code's and VASP's mean charges of an element differed by 0.01 e in the median, and by about 0.3 e at most, in perchlorates, where our DFT code's match a calculation with all the electrons."}, "notes": ["A Bader charge is not an oxidation state: in a salt it's usually smaller, and in an alloy it also counts how the atoms share the space.", "Our own script averages the atoms' charges, and gives any maximum of the density on a bond between two like atoms of a non-metal or metalloid to those atoms.", "Electrons between the atoms, as in an electride, count as an atom's unless the density has a maximum there.", "The values leave out spin–orbit coupling.", "The remaining notes are on the crystal's structure and ground state.", "r²SCAN can give a metal moments that are too large, or that the real one lacks, and can choose the wrong order."], "values": {"mean_charges_e": {"Ni": 0.14, "Ir": -0.29}, "mean_basin_volumes_Å3": {"Ni": 10.8, "Ir": 14.9}}, "structure": {"cell": {"a": 2.615, "c": 6.168}, "sites": [["Ni", "2d", "1/3", "2/3", 0.342], ["Ir", "1a", 0, 0, 0]], "relaxed_in": "r²SCAN", "starting_structure": "a calculated one from the Alexandria database"}, "ground_state": {"method": "r²SCAN", "program": "our DFT code", "energy_above_hull_meV_per_atom": 65, "magnetic_order": "ferromagnetic"}, "notes_on_the_results": {"notes": ["The remaining notes are on the crystal's structure and ground state.", "Another structure of this formula, one from Alexandria in space group Cmcm, lies 19 meV per atom below the crystal."]}, "run_times": {"this_property": ["Our DFT code, r²SCAN single point with Bader charges (3 atoms, 7,056 k-points, spin-polarised): 3.8 min on 4 vCPUs (Intel Xeon)."]}}